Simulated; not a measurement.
{"formula": "K4Sr2TiP4", "space_group": "Cc", "property": "effective masses", "method": {"name": "r²SCAN+rVV10 without spin–orbit coupling or phonons, as the bare bands' conductivity masses, averaged over each edge's carriers at 300 K", "program": "The DFT code and BoltzTraP2 26.3.1"}, "notes": ["A carrier's mass is the harmonic mean over directions.", "The distance to the next band is the least at one k-point, among the states within 0.1 eV of the edge.", "A density-of-states mass gives the effective density of states at 300 K, and can lie under the conductivity mass where a band isn't parabolic.", "Coordinates of k are in the reciprocal axes of the conventional cell.", "The remaining notes are on the crystal's structure and ground state.", "The gap in r²SCAN+rVV10 is typically 20 to 30% too narrow, by our tests."], "caution": "Some of these results are doubtful; see the notes after them.", "values": {"electron_mass_mₑ": 5.4, "electron_masses_by_direction_mₑ": {"normal to the ab plane": 2.7, "along b": 10, "along a": 11}, "electron_density_of_states_mass_mₑ": 6.7, "effective_density_of_conduction_states_at_300_K_per_cm3": 4.4e+20, "conduction_bottom_at": "near k = (0.67, 0, 0)", "distance_to_the_next_conduction_band_eV": 0.05, "hole_mass_mₑ": 4.8, "hole_masses_by_direction_mₑ": {"along b": 3.6, "at 11° from the normal to the ab plane": 4.9, "at 11° from a": 6.8}, "hole_density_of_states_mass_mₑ": 3.9, "effective_density_of_valence_states_at_300_K_per_cm3": 2e+20, "valence_top_at": "Γ", "distance_to_the_next_valence_band_eV": 0.0}, "structure": {"cell": {"a": 10.043, "b": 17.221, "c": 7.552, "beta": 93.63}, "sites": [["K", "4a", 0, 0.0698, 0], ["K", "4a", 0.0171, 0.2649, 0.852], ["K", "4a", 0.0995, 0.4277, 0.5712], ["K", "4a", 0.3032, 0.3573, 0.0413], ["Sr", "4a", 0.1041, 0.233, 0.3437], ["Sr", "4a", 0.3084, 0.0267, 0.358], ["Ti", "4a", 0.3056, 0.1649, 0.7456], ["P", "4a", 0.003, 0.4021, 0.1626], ["P", "4a", 0.1158, 0.0972, 0.6112], ["P", "4a", 0.294, 0.157, 0.0649], ["P", "4a", 0.3123, 0.295, 0.6409]], "relaxed_in": "r²SCAN+rVV10", "starting_structure": "a calculated one from the Open Quantum Materials Database"}, "ground_state": {"method": "r²SCAN+rVV10", "program": "dft", "energy_above_hull_meV_per_atom": 0, "magnetic_order": "none"}, "notes_on_the_results": {"notes": ["HSE06 puts the conduction bottom at zone-boundary point k = (0, 1, 0), so the electrons' masses may differ from these."], "on_the_method": {"known_error": "We have no test on bands as narrow as its electrons' and holes', whose masses depend strongly on the functional, and whose real carriers often hop as small polarons."}}, "run_times": {"this_property": ["r²SCAN+rVV10 single point with band energies, 5 runs (22 atoms, 16 k-points): from 24 s (bands at 32 k-points) to 3.7 min (bands at 320 k-points) on 16 vCPUs (Intel Xeon), summing to 9.3 min.", "r²SCAN+rVV10 single point with band energies (22 atoms, 16 k-points, bands at 1 k-point): 41 s on 4 vCPUs (Intel Xeon).", "BoltzTraP2, band interpolation and Boltzmann transport (22 atoms, 11 bands, 266 irreducible k-points): 5 s on 4 vCPUs (AMD EPYC).", "Together these used 2.5 vCPU-hours."]}}